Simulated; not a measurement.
{"formula": "LaAs2", "space_group": "Cc", "property": "point defect", "of": {"defect": "Ge on As's site", "site": ["As", "4a", 0.3136, 0.0256, 0.6752]}, "method": {"name": "DD-RSH-CAM supercell at one k-point, with the atoms held where r²SCAN left them after a search in PBEsol, and corrected for its size", "program": "VASP 6.6.1, with our DFT code for the band gap and the permittivities, and pydefect 0.10.1 for the correction", "known_error": "Four deep acceptors' levels were 0.4 to 1.2 eV deeper than measured."}, "notes": ["Only the nearest neighbours are listed, so longer bonds may be left out."], "caution": "Some of these results are doubtful; see the notes after them.", "structure": {"cell": {"a": 12.981, "b": 14.556, "c": 9.155, "beta": 134.81}, "sites": [["La", "4a", 0, 0.0405, 0], ["La", "4a", 0.1048, 0.4584, 0.304], ["La", "4a", 0.1833, 0.2218, 0.6023], ["La", "4a", 0.3898, 0.1973, 0.2067], ["As", "4a", 0.0803, 0.1286, 0.7864], ["As", "4a", 0.2029, 0.3772, 0.0967], ["As", "4a", 0.2926, 0.1274, 0.4276], ["As", "4a", 0.3136, 0.0256, 0.6752], ["As", "4a", 0.3201, 0.3735, 0.9687], ["As", "4a", 0.3947, 0.3725, 0.6937], ["As", "4a", 0.479, 0.1188, 0.9879], ["As", "4a", 0.4858, 0.2477, 0.6289]], "relaxed_in": "r²SCAN", "starting_structure": "a measured one from the Crystallography Open Database"}, "values": {"host_band_gap_eV": 0.87}, "ground_state": {"method": "r²SCAN", "program": "our DFT code", "energy_above_hull_meV_per_atom": 0, "magnetic_order": "none"}, "notes_on_the_results": {"notes": ["Charges from +1 to −1 were calculated, in a supercell of 48 atoms whose images lie 9.8 Å apart. There, at one mean-value k-point, away from Γ, VASP relaxed twelve defect structures with PBEsol, and then, with r²SCAN, the best at each charge that the defect held. A relaxation stops, often at its first step in the second functional, once it is predicted to gain under 4 meV more in the first or 8 meV in the second, and that gain is counted. One that runs out of steps may have up to 50 meV left. The size correction (after Kumagai and Oba) uses a static permittivity of 25 to 26 by axis. Of three sites it is on the one that is lowest at a charge of −1, by 0.06 and 0.75 eV in PBEsol. Its other charges were started only there, and on another site its levels may differ. Of the eight sites that As has, only three were calculated.", "VASP then ran DD-RSH-CAM on two of the defect's structures and on the perfect cell, with the atoms held. Those are the states that were stable in r²SCAN or might become so, and the hybrid hasn't tested any other charge. The valence-band top is the perfect cell's highest level, moved by r²SCAN's step from its k-point to the true top, and the gap of 0.9 eV is DD-RSH-CAM's by our DFT code. DD-RSH-CAM's share of exact exchange falls from 100% at short range to 6% at long range, which is the inverse of the crystal's electronic permittivity, and is half way between at 0.4 Å.", "As the Fermi level rises through the gap, the defect's charge seems to go from +1 to −1. (+1/−1) isn't settled: at a charge of 0, the search for a trapped hole found only one that is spread over many atoms, whose depth this method can't give. Whatever that state's energy, the charges +1 and −1 cross 0.33 eV above the valence-band top and 0.54 eV below the conduction-band bottom, so the acceptor level is at least that deep. The charge of +1 may not be stable at all, since the state at a charge of 0 may lie lower.", "Counting from the valence-band top, the study from r²SCAN's energies, in HSE06's gap of 1.1 eV, has (+1/−1) unsettled at 0.38 eV. Not all of that study's levels are settled.", "At a charge of −1, it has 2 As at 2.50 to 2.69 Å, where As had 2 As at 2.45 to 2.56 Å (of which 1 As is now 3.24 Å away), and lies 0.5 Å off the site. At a charge of +1, it has 2 As at 2.35 to 2.47 Å, where As had 2 As at 2.45 to 2.56 Å (of which 1 As is now 3.66 Å away), and lies 1.0 Å off the site.", "Much of the conduction-band bottom lies on La, whose 4f levels r²SCAN misplaces, so the defect's levels are less sure than usual.", "Another form of this crystal is 1 meV per atom lower, so this one may be unstable to a distortion that this supercell can't hold.", "The remaining notes are on the crystal's structure and ground state.", "At its size, the gap in r²SCAN is typically 20 to 40% too narrow, by our tests, and can be under half the real one."]}, "run_times": {"this_property": ["Our DFT code, r²SCAN DFPT permittivity and Born charges with their ground state (24 atoms, 48 k-points, further k-points of its own for the field's response): 5.9 min on 16 vCPUs (Intel Xeon).", "Our DFT code, RPA@r²SCAN dielectric matrix at one q-point with its ground state (24 atoms, 1 k-point, 2,560 empty bands, 100 eV screening cutoff): 1.7 min on 16 vCPUs (Intel Xeon).", "Our DFT code, DD-RSH-CAM single point (24 atoms, 3×3×3 k-mesh): 7.4 min on 32 vCPUs (Intel Xeon).", "Our DFT code, DD-RSH-CAM's screened stand-in single point with band energies (24 atoms, 3×3×3 k-mesh, bands at 3 k-points): 7.3 min on 32 vCPUs (Intel Xeon).", "Our DFT code, r²SCAN single point (24 atoms, 16 k-points): 32 s on 4 vCPUs (Intel Xeon).", "Our DFT code, HSE06 single point with band energies (24 atoms, 3×3×3 k-mesh, bands at 3 k-points): 11 min on 32 vCPUs (Intel Xeon).", "Our DFT code, r²SCAN single point with band energies (24 atoms, 36 k-points, bands at 4 k-points): 29 s on 16 vCPUs (Intel Xeon).", "Our DFT code, r²SCAN DFPT Γ-point phonons, permittivity and Born charges with their ground state (24 atoms, 48 k-points, further k-points of its own for the field's response): 14 min on 16 vCPUs (Intel Xeon).", "pydefect, finite-size charge corrections, 13 runs: 2 to 4 s each on 4 vCPUs, summing to 32 s.", "Its runs, timed or not, include those on the perfect crystal, and the semilocal search for the defect's structures."]}}